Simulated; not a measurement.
{"material": "Hf(0001) on CoSi(001) (FeSi structure)", "family": "metal films on ceramics with which they would react", "design": {"metal": "Hf(0001)", "substrate": "CoSi(001)"}, "interface": "Hf(0001) on CoSi(001) (FeSi structure)", "metal_structure": "hcp", "model": "A clean film on a clean face, at 0 K. It is strained to a common cell with at least six of its atoms to a layer, and never to a smaller one or a multiple of that, even where the two lattices match, so it usually meets the face at many different sites. The work of adhesion is the work to part them, or twice the metal's surface energy if that is less. The contact angle follows from it by the Young–Dupré equation.", "method": "r²SCAN+rVV10 with PAW at 450 eV, in the DFT code. The learned potential PET-MAD searched for the face's reconstruction and the film's placing, and DFT relaxed the lowest that it found, with the ceramic's lower half held and the film's outer layers rigid. There is no dipole correction. Each material's crystal and surface energy, and an insulator's band edges, were calculated once beforehand, and aren't among this design's timed runs.", "check_against_measurements": {"summary": "This method failed its check. On 45 pairs that would react, changes in the work of adhesion were 1.3 J/m² from those of liquid drops, mostly read at second hand, where 0.45 was allowed and predicting none gives 0.94. Under half of the large changes had the right sign. The drops' works were divided by 0.78, for temperature. A real drop lies on the products of its reaction, while this film lies on the unreacted crystal. The angle was not scored, and the height and any barrier are unchecked.", "properties": {}}, "caution": "Some of these results are doubtful; see the notes after them.", "work_of_adhesion_J_per_m2": 4.33, "work_to_part_J_per_m2": 4.37, "work_to_part_before_sides_relax_J_per_m2": 4.71, "work_to_part_by_PET_MAD_J_per_m2": 3.9, "given_back_as_sides_relax_J_per_m2": {"film": 0.14, "ceramic": 0.2}, "contact_angle_degrees": 0, "metal_surface_energy_J_per_m2": 2.17, "ceramic_surface_energy_mean_of_both_faces_J_per_m2": 2.4, "first_layer_above_highest_ceramic_atom_angstrom": 2.05, "first_layer_to_nearest_ceramic_atom": {"Hf–Co": {"least_angstrom": 2.44, "mean_angstrom": 2.73, "film_atoms": 12, "film_atoms_near_the_least": 8, "near_means_within_angstrom": 0.35}, "Hf–Si": {"least_angstrom": 2.55, "mean_angstrom": 2.74, "film_atoms": 12, "film_atoms_near_the_least": 10, "near_means_within_angstrom": 0.35}}, "in_the_top_angstrom_of_a_cell_of_the_bare_face": "2 Si and 2 Co", "area_angstrom2": 95.7, "film_principal_strains": [-0.0288, -0.0655], "angle_as_laid_between_film_shortest_in_plane_bond_and_face_shortest_repeat_degrees": 14.0, "k_mesh": [4, 2, 1], "crystals": ["CoSi is indexed in P213, with a = 4.376 Å, as DFT relaxed it. It started from the Crystallography Open Database's entry 1010036, which PET-MAD relaxed first."], "structure_relaxed_by_PET_MAD": {"cell_angstrom": [[4.376, 4.376, 0.0], [-8.751, 13.127, 0.0], [0.0, 0.0, 28.239]], "elements": ["Co", "Co", "Co", "Co", "Co", "Si", "Si", "Si", "Si", "Si", "Si", "Si", "Si", "Si", "Si", "Co", "Co", "Co", "Co", "Co", "Co", "Co", "Co", "Co", "Co", "Si", "Si", "Si", "Si", "Si", "Si", "Si", "Si", "Si", "Si", "Co", "Co", "Co", "Co", "Co", "Co", "Co", "Co", "Co", "Co", "Si", "Si", "Si", "Si", "Si", "Si", "Si", "Si", "Si", "Si", "Co", "Co", "Co", "Co", "Co", "Co", "Co", "Co", "Co", "Co", "Si", "Si", "Si", "Si", "Si", "Si", "Si", "Si", "Si", "Si", "Co", "Co", "Co", "Co", "Co", "Hf", "Hf", "Hf", "Hf", "Hf", "Hf", "Hf", "Hf", "Hf", "Hf", "Hf", "Hf", "Hf", "Hf", "Hf", "Hf", "Hf", "Hf", "Hf", "Hf", "Hf", "Hf", "Hf", "Hf", "Hf", "Hf", "Hf", "Hf", "Hf", "Hf", "Hf", "Hf", "Hf", "Hf", "Hf", "Hf", "Hf", "Hf", "Hf", "Hf", "Hf", "Hf", "Hf", "Hf", "Hf", "Hf", "Hf", "Hf"], "positions_angstrom": [[-0.494, 11.359, 5.547], [-4.87, 11.359, 5.547], [-4.87, 15.735, 5.547], [-0.494, 2.608, 5.547], [-0.494, 6.984, 5.547], [-2.69, 10.552, 5.5], [-2.69, 14.927, 5.5], [1.685, 1.8, 5.5], [1.685, 6.176, 5.5], [-2.69, 6.176, 5.5], [-0.43, 9.167, 6.126], [-4.805, 9.167, 6.126], [-4.805, 13.543, 6.126], [3.946, 4.792, 6.126], [-0.43, 4.792, 6.126], [-2.654, 12.703, 6.346], [-7.03, 12.703, 6.346], [1.721, 3.952, 6.346], [1.721, 8.328, 6.346], [-2.654, 8.328, 6.346], [-1.749, 10.467, 7.622], [-6.125, 10.467, 7.622], [-6.125, 14.842, 7.622], [2.627, 6.091, 7.622], [-1.749, 6.091, 7.622], [-3.975, 11.342, 7.635], [-3.975, 15.718, 7.635], [0.401, 2.591, 7.635], [0.401, 6.967, 7.635], [-3.975, 6.967, 7.635], [-1.778, 12.717, 8.458], [-6.154, 12.717, 8.458], [2.598, 3.966, 8.458], [-1.778, 3.966, 8.458], [-1.778, 8.342, 8.458], [-3.92, 9.207, 8.503], [-3.92, 13.583, 8.503], [0.456, 0.456, 8.503], [0.456, 4.831, 8.503], [0.456, 9.207, 8.503], [-0.458, 11.402, 9.752], [-4.856, 11.407, 9.784], [-4.851, 15.758, 9.794], [-0.461, 2.656, 9.75], [-0.458, 7.024, 9.766], [-2.608, 10.518, 9.796], [-6.997, 10.529, 9.873], [1.77, 1.744, 9.898], [1.768, 6.147, 9.809], [-2.598, 6.147, 9.836], [-0.393, 9.148, 10.622], [-4.793, 9.161, 10.64], [-4.778, 13.549, 10.709], [3.972, 4.76, 10.64], [-0.42, 4.787, 10.625], [-2.632, 12.651, 10.655], [-7.033, 12.636, 10.765], [1.695, 3.871, 10.703], [1.738, 8.293, 10.674], [-2.662, 8.262, 10.668], [-1.713, 10.428, 11.871], [-6.079, 10.474, 12.027], [-6.089, 14.834, 12.115], [2.697, 6.127, 11.862], [-1.704, 6.134, 11.987], [-3.938, 11.339, 11.992], [-3.932, 15.662, 12.324], [0.426, 2.597, 12.351], [0.461, 7.075, 12.121], [-3.936, 6.955, 12.11], [-1.664, 12.536, 12.743], [-6.029, 12.686, 12.91], [2.519, 4.009, 12.805], [-1.656, 3.961, 12.797], [-1.732, 8.324, 12.788], [-3.897, 9.179, 12.827], [-3.759, 13.468, 12.924], [-8.414, 13.462, 12.883], [0.482, 4.981, 12.732], [0.48, 9.232, 12.87], [-4.815, 24.553, 14.84], [-7.044, 22.32, 15.125], [-4.042, 21.613, 15.025], [-6.203, 19.362, 14.587], [-3.235, 18.797, 15.018], [-0.437, 18.039, 15.206], [-5.413, 16.564, 15.219], [-2.688, 15.809, 15.017], [0.231, 15.312, 14.711], [-1.824, 13.019, 15.27], [-7.722, 25.281, 14.962], [-10.0, 23.181, 14.805], [-6.4, 24.068, 17.552], [-8.7, 21.881, 17.564], [-5.69, 21.163, 17.596], [-3.469, 23.407, 17.46], [-4.956, 18.313, 17.58], [-2.083, 17.526, 17.653], [-2.755, 20.451, 17.631], [-4.207, 15.327, 17.691], [-1.274, 14.674, 17.597], [0.895, 16.784, 17.663], [-9.301, 24.775, 17.6], [-7.198, 27.026, 17.478], [-4.776, 24.639, 20.225], [-6.964, 22.451, 20.225], [-4.047, 21.722, 20.225], [-6.235, 19.534, 20.225], [-3.318, 18.804, 20.225], [-0.4, 18.075, 20.225], [-5.505, 16.617, 20.225], [-2.588, 15.887, 20.225], [0.329, 15.158, 20.225], [-1.859, 12.97, 20.225], [-7.693, 25.368, 20.225], [-9.881, 23.18, 20.225], [-6.478, 24.152, 22.739], [-8.666, 21.965, 22.739], [-5.748, 21.235, 22.739], [-3.56, 23.423, 22.739], [-5.019, 18.318, 22.739], [-2.102, 17.589, 22.739], [-2.831, 20.506, 22.739], [-4.29, 15.401, 22.739], [-1.373, 14.672, 22.739], [0.815, 16.86, 22.739], [-9.395, 24.882, 22.739], [-7.207, 27.07, 22.739]]}, "structure_relaxed_by_DFT": {"cell_angstrom": [[4.376, 4.376, 0.0], [-8.751, 13.127, 0.0], [0.0, 0.0, 28.239]], "elements": ["Co", "Co", "Co", "Co", "Co", "Si", "Si", "Si", "Si", "Si", "Si", "Si", "Si", "Si", "Si", "Co", "Co", "Co", "Co", "Co", "Co", "Co", "Co", "Co", "Co", "Si", "Si", "Si", "Si", "Si", "Si", "Si", "Si", "Si", "Si", "Co", "Co", "Co", "Co", "Co", "Co", "Co", "Co", "Co", "Co", "Si", "Si", "Si", "Si", "Si", "Si", "Si", "Si", "Si", "Si", "Co", "Co", "Co", "Co", "Co", "Co", "Co", "Co", "Co", "Co", "Si", "Si", "Si", "Si", "Si", "Si", "Si", "Si", "Si", "Si", "Co", "Co", "Co", "Co", "Co", "Hf", "Hf", "Hf", "Hf", "Hf", "Hf", "Hf", "Hf", "Hf", "Hf", "Hf", "Hf", "Hf", "Hf", "Hf", "Hf", "Hf", "Hf", "Hf", "Hf", "Hf", "Hf", "Hf", "Hf", "Hf", "Hf", "Hf", "Hf", "Hf", "Hf", "Hf", "Hf", "Hf", "Hf", "Hf", "Hf", "Hf", "Hf", "Hf", "Hf", "Hf", "Hf", "Hf", "Hf", "Hf", "Hf", "Hf", "Hf"], "positions_angstrom": [[-0.494, 11.359, 5.547], [-4.87, 11.359, 5.547], [-4.87, 15.735, 5.547], [-0.494, 2.608, 5.547], [-0.494, 6.984, 5.547], [-2.69, 10.552, 5.5], [-2.69, 14.927, 5.5], [1.685, 1.8, 5.5], [1.685, 6.176, 5.5], [-2.69, 6.176, 5.5], [-0.43, 9.167, 6.126], [-4.805, 9.167, 6.126], [-4.805, 13.543, 6.126], [3.946, 4.792, 6.126], [-0.43, 4.792, 6.126], [-2.654, 12.703, 6.346], [-7.03, 12.703, 6.346], [1.721, 3.952, 6.346], [1.721, 8.328, 6.346], [-2.654, 8.328, 6.346], [-1.749, 10.467, 7.622], [-6.125, 10.467, 7.622], [-6.125, 14.842, 7.622], [2.627, 6.091, 7.622], [-1.749, 6.091, 7.622], [-3.975, 11.342, 7.635], [-3.975, 15.718, 7.635], [0.401, 2.591, 7.635], [0.401, 6.967, 7.635], [-3.975, 6.967, 7.635], [-1.778, 12.717, 8.458], [-6.154, 12.717, 8.458], [2.598, 3.966, 8.458], [-1.778, 3.966, 8.458], [-1.778, 8.342, 8.458], [-3.92, 9.207, 8.503], [-3.92, 13.583, 8.503], [0.456, 0.456, 8.503], [0.456, 4.831, 8.503], [0.456, 9.207, 8.503], [-0.455, 11.391, 9.768], [-4.864, 11.405, 9.798], [-4.84, 15.748, 9.814], [-0.452, 2.651, 9.766], [-0.458, 7.016, 9.79], [-2.615, 10.52, 9.808], [-7.0, 10.528, 9.9], [1.775, 1.746, 9.904], [1.764, 6.158, 9.817], [-2.605, 6.148, 9.851], [-0.402, 9.147, 10.612], [-4.804, 9.152, 10.641], [-4.781, 13.556, 10.709], [3.966, 4.759, 10.625], [-0.423, 4.793, 10.623], [-2.628, 12.664, 10.651], [-7.038, 12.652, 10.783], [1.698, 3.895, 10.686], [1.741, 8.309, 10.684], [-2.667, 8.27, 10.672], [-1.713, 10.403, 11.89], [-6.089, 10.456, 12.068], [-6.121, 14.822, 12.159], [2.703, 6.126, 11.875], [-1.719, 6.107, 12.019], [-3.951, 11.333, 11.966], [-3.956, 15.667, 12.345], [0.424, 2.597, 12.261], [0.462, 7.046, 12.108], [-3.944, 6.946, 12.12], [-1.682, 12.493, 12.756], [-6.009, 12.663, 12.892], [2.533, 3.992, 12.776], [-1.638, 3.932, 12.794], [-1.729, 8.299, 12.778], [-3.897, 9.162, 12.834], [-3.755, 13.472, 12.899], [-8.407, 13.485, 12.877], [0.488, 4.948, 12.752], [0.504, 9.205, 12.864], [-4.783, 24.59, 14.822], [-7.022, 22.366, 15.086], [-4.042, 21.617, 15.042], [-6.16, 19.354, 14.572], [-3.23, 18.807, 14.988], [-0.434, 18.091, 15.128], [-5.41, 16.583, 15.186], [-2.658, 15.827, 15.001], [0.253, 15.366, 14.643], [-1.769, 13.1, 15.231], [-7.686, 25.32, 14.97], [-9.987, 23.235, 14.723], [-6.344, 24.056, 17.516], [-8.704, 21.861, 17.493], [-5.687, 21.131, 17.564], [-3.426, 23.415, 17.437], [-4.937, 18.312, 17.541], [-2.076, 17.51, 17.597], [-2.733, 20.429, 17.591], [-4.176, 15.31, 17.642], [-1.224, 14.683, 17.566], [0.892, 16.759, 17.571], [-9.274, 24.739, 17.538], [-7.164, 27.018, 17.433], [-4.778, 24.627, 20.214], [-6.966, 22.439, 20.214], [-4.049, 21.71, 20.214], [-6.236, 19.522, 20.214], [-3.319, 18.793, 20.214], [-0.402, 18.064, 20.214], [-5.507, 16.605, 20.214], [-2.59, 15.876, 20.214], [0.327, 15.146, 20.214], [-1.861, 12.959, 20.214], [-7.695, 25.356, 20.214], [-9.883, 23.169, 20.214], [-6.48, 24.141, 22.728], [-8.667, 21.953, 22.728], [-5.75, 21.224, 22.728], [-3.562, 23.412, 22.728], [-5.021, 18.307, 22.728], [-2.104, 17.577, 22.728], [-2.833, 20.494, 22.728], [-4.292, 15.39, 22.728], [-1.375, 14.66, 22.728], [0.813, 16.848, 22.728], [-9.397, 24.87, 22.728], [-7.209, 27.058, 22.728]]}, "work_of_adhesion_is_capped": "The calculated work to part is larger than the metal's own work of cohesion, so the work of adhesion is the latter. The work to part is the interface's, and a margin of under about 0.1 J/m² doesn't settle which would break first.", "notes_on_the_results": {"known_limit": "The work to part is the strained film's, while the metal's surface energy is the unstrained one. The contact angle, the cap on the work of adhesion and any interface energy therefore mix the two, and may be biased where the strain changes the film's area by over 5%, as it does in this cell. The size of that bias wasn't calculated. ", "warnings": ["By PET-MAD's energies of known phases, these two would react, by 0.39 eV an atom. This is their contact before any new phase has grown."]}, "run_times": ["search of a film's placings with PET-MAD (128 atoms): 98 s on 16 vCPUs (AMD EPYC).", "r²SCAN+rVV10 relaxation of a slab, 5 runs (48 to 128 atoms): 93 to 715 s each on 16 vCPUs (AMD EPYC, Intel Xeon)."]}